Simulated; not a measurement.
{"formula": "Fe2TiSi", "space_group": "P4/mmm", "property": "relaxed structure and formation energy", "method": {"name": "r²SCAN", "program": "dft", "known_error": "On alloys and other crystals with few anions or none in our tests, it missed measured formation enthalpies by 0.05 eV per atom and volumes by 1.5% on average. Its competing phases and elements may have used any of our builds. Put on one zero, their energies agreed within 0.13 meV per atom in nine of ten, but about one magnetic run in fifty ended in another state."}, "notes": ["A learned potential took the relaxation's first steps, and DFT finished it. No distortion of lower symmetry was looked for, except any that an order of spins or orbitals brings, so the crystal may be unstable against one.", "The hull is built from a list of measured and predicted phases of these elements, in the same method. Most of those were relaxed by a learned potential and then loosely by DFT, which in a few left the potential's cell as it was.", "In our tests the cohesive energies of 22 transition metals missed by 0.4 eV per atom on average, and a compound carries its elements' errors in proportion.", "r²SCAN puts the magnetic metals Cr, Fe and Co too low in energy beside many of their compounds, so one that has been made can seem unstable, most of all where that element is among its competing phases. In our tests, the formation energies of CoSb, Co₂P, Zr₂Co, HfCo₂, FeGe, FeSi and Cr₃Si lay about 0.1 to 0.2 eV per atom above measured ones, but those of Pt's alloys with Cr or Fe (CrPt₃, FePt, FePt₃ and Fe₃Pt) lay about as far below."], "caution": "Some of these results are doubtful; see the notes after them.", "values": {"formation_energy_eV_per_atom": -0.412, "energy_above_hull_meV_per_atom": 114, "cohesive_energy_eV_per_atom": 5.08, "band_gap_eV": 0.0, "states_at_fermi_level_per_eV_per_atom": 0.06, "unenhanced_sommerfeld_coefficient_mJ_per_K2_per_mol_of_atoms": 0.13, "density_g_per_cm3": 6.9, "volume_Å3_per_atom": 11.29, "magnetic_order": "none", "dimensions_of_bonding": 3, "is_polar": false, "nearest_neighbours_Å": {"Fe–Si": 2.45, "Fe–Ti": 2.45}, "neighbours": {"Fe": "4 Ti at 2.45 Å, 4 Si at 2.45 Å and 6 Fe (4 at 2.79 and 2 at 2.89 Å)", "Ti": "8 Fe at 2.45 Å, 4 Si at 2.79 Å and 2 Ti at 2.89 Å", "Si": "8 Fe at 2.45 Å and 4 Ti at 2.79 Å"}, "shortest_distances_of_other_pairs_Å": {"Si–Si": 2.89}, "lowest_mixture_of_other_formulas": [{"formula": "TiFeSi", "space_group": "P-62m", "share_of_atoms": 0.614, "formation_energy_eV_per_atom": -0.649, "structure_is_from": "the Materials Project"}, {"formula": "Fe10Si", "space_group": "C2/m", "share_of_atoms": 0.25, "formation_energy_eV_per_atom": -0.097, "structure_is_by_analogy": true}, {"formula": "Ti2Fe3Si", "space_group": "P6_3/mmc", "share_of_atoms": 0.136, "formation_energy_eV_per_atom": -0.485, "structure_is_by_analogy": true}], "energy_above_that_mixture_meV_per_atom": 77}, "measured": ["Measured on Fe2TiSi (full Heusler L2_1, Fm-3m): band gap 0.4 eV (film, 300 K, optical absorption)."], "structure": {"cell": {"a": 3.951, "c": 2.893}, "sites": [["Fe", "2e", 0, 0.5, 0.5], ["Ti", "1a", 0, 0, 0], ["Si", "1c", 0.5, 0.5, 0]], "relaxed_in": "r²SCAN", "before_relaxation": {"source": "a calculated one from the Open Quantum Materials Database", "space_group": "P4/mmm", "cell": {"a": 3.968, "c": 2.912}, "sites": [["Fe", "2e", 0, 0.5, 0.5], ["Ti", "1a", 0, 0, 0], ["Si", "1c", 0.5, 0.5, 0]]}}, "notes_on_the_results": {"notes": ["The states at the Fermi level are averaged over about 0.1 eV. Its bands overlap so little that this average may be what gives it most of them, so they and the Sommerfeld coefficient are only rough.", "The formation energy is relative to ferromagnetic bcc Fe, ω-Ti (lower in r²SCAN than its usual form) and diamond Si.", "The crystal lies 114 meV per atom above another structure of this formula, one from the Materials Project in space group Fm-3m. That structure has a formation energy of −0.525 eV per atom and 11.3 Å³ per atom, and is listed with 4 atoms in its primitive cell. On its own mesh of k-points, that structure's gap is 0.8 eV in r²SCAN (a full calculation, which looks between those k-points, may find it up to 1 eV narrower, or closed).", "No lower state came from starting with parallel or opposed spins.", "It has no gap, as the valence and conduction bands overlap, by at least 0.18 eV.", "Its bands, in r²SCAN, touch or overlap only slightly, and that functional can close a real gap."]}, "run_times": {"relaxation_and_ground_state": ["The learned potential PET-OMat, first guess at the structure, which DFT may not use (4 atoms): 9 s on 4 vCPUs (AMD EPYC).", "r²SCAN single point, 20 runs: from 4 s (4 atoms, 700 k-points, light settings) to 35 s (16 atoms, 192 k-points, spin-polarised, light settings) on 4 vCPUs (Intel Xeon), summing to 5.4 min.", "r²SCAN relaxation (4 atoms, 784 k-points, 6 steps): 10 s on 4 vCPUs (Intel Xeon).", "r²SCAN relaxation, 5 runs: from 13 s (8 atoms, 864 k-points, 6 steps) to 16 s (8 atoms, 384 k-points, spin-polarised, 7 steps) on 16 vCPUs (Intel Xeon), summing to 72 s.", "r²SCAN single point, 2 runs (4 atoms, spin-polarised, light settings): 15 s (588 k-points) and 15 s (576 k-points) on 4 vCPUs (Intel Xeon).", "r²SCAN single point with band energies, 2 runs (4 atoms, 900 k-points): 8 s (bands at 16 k-points) and 16 s (bands at 405 k-points) on 4 vCPUs (Intel Xeon).", "r²SCAN single point with band energies (4 atoms, 900 k-points, bands at 1,313 k-points): 9 s on 16 vCPUs (Intel Xeon).", "Together these used 48 vCPU-minutes."]}}